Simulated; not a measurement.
{"formula": "Hf2Pt9Zn", "space_group": "P4/mmm", "property": "optical response and colour of a metal", "method": {"name": "r²SCAN", "program": "dft", "known_error": "In our tests on 21 metals, its reflectance near 633 nm missed the measured one by 4 percentage points in the median, but by 19 to 28 in copper, TiN and AuAl₂, and in an earlier test by 38 in VN."}, "notes": ["The spectrum is that of independent particles, without local fields or spin–orbit coupling. The free electrons' damping isn't calculated, but taken as 0.1 eV. The transitions between bands are smeared by 0.1 eV, and their lifetimes, which would smooth peaks and dips, are left out.", "A reflectance is a flat surface's at normal incidence, and the colour is that of its mirror reflection in daylight. They and ε are means over polarisations. The film is free-standing and has that mean ε, and the sunlight is AM1.5G. The sphere is far smaller than the wavelength, and a value for a range is a mean over photon energy.", "The lowest plasmon is taken as the first energy at which ε₁ rises through zero with an ε₂ under 2, or under 5 if that zero is sharp."], "values": {"unscreened_plasma_energy_of_free_electrons_eV": 3.52, "least_unscreened_plasma_energy_over_polarisations_eV": 3.35, "polarisation_of_plasmon_and_onset": "none, as they are those of the mean ε", "lowest_plasmon_eV": null, "interband_onset_eV": null, "reflectance_percent": {"450 nm": 60, "550 nm": 61, "633 nm": 60, "650 nm": 59}, "permittivity_at_633_nm": {"ε1": 20, "ε2": 39}, "interband_ε2": {"0.5 eV": 31, "0.75 eV": 28, "1 eV": 23, "1.25 eV": 24, "1.5 eV": 22, "2 eV": 39, "3 eV": 22, "5 eV": 11}, "colour_CIELAB": {"L*": 82, "a*": -1, "b*": 0, "C*": 1}, "sunlight_absorbed_by_an_opaque_piece_percent": 43, "daylight_through_a_10_nm_film_percent": 10, "width_of_hyperbolic_range_eV": 0.0, "absorption_of_a_small_sphere_in_water_um2_per_um3": {"400 to 700 nm": 8.1, "700 to 1350 nm": 3.1}, "mean_interband_ε2_from_800_to_2500_nm": 25}, "structure": {"cell": {"a": 3.98, "c": 11.843}, "sites": [["Hf", "2g", 0, 0, 0.3263], ["Pt", "1c", 0.5, 0.5, 0], ["Pt", "2e", 0, 0.5, 0.5], ["Pt", "2h", 0.5, 0.5, 0.3313], ["Pt", "4i", 0, 0.5, 0.1625], ["Zn", "1a", 0, 0, 0]], "relaxed_in": "r²SCAN", "starting_structure": "a calculated one from the Alexandria database"}, "ground_state": {"method": "r²SCAN", "program": "dft", "energy_above_hull_meV_per_atom": 0, "magnetic_order": "none"}, "notes_on_the_results": {"notes": ["The free electrons' plasma energy is 3.52 eV (3.6 across c and 3.4 along c). The mean ε₁ first rises through zero at 0.61 eV, but with an ε₂ of 36 that is too damped to count as a plasmon. The mean ε has no plasmon up to 24 eV.", "Up to 8 eV, the mean ε₂ of the transitions between bands has a local peak of 39 at 2.1 eV. It is already over 1 at 0.3 eV, the lowest energy that is looked at, so no onset is given.", "The absorption of a small sphere of it in water has no strong, clear peak between 0.5 and 5 eV, but rises to 50 μm² per μm³ by 5 eV. The sphere's plasmon needs ε₁ near −3.5 and a small ε₂.", "From 3.89 eV to 4.32 eV, ε₁ is negative for one polarisation and positive for another, and that is the widest of several such stretches. But to count as hyperbolic it has to be larger in size than ε₂ in both, and no such range is 0.05 eV wide. Within that stretch it comes nearest at 4.23 eV, where ε is −1.4 + 16i across c and 1.3 + 15i along c."]}, "run_times": {"this_property": ["r²SCAN single point with independent-particle optics (12 atoms, 324 k-points, 162-point k-mesh for the optics, 226 bands, k·p interpolation between the k-points): 5.1 min on 4 vCPUs (Intel Xeon)."]}}